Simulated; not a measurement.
{"material": "amorphous Hf₀.₇Ga₀.₃O₁.₈₅ on Ga₂AsP", "family": "amorphous insulators on silicon, germanium and other cubic channels", "design": {"channel": "Ga2AsP", "host": "Hf", "guest": "Ga", "share": 0.3, "nitrogen": 0}, "what": "one periodic stack of amorphous Hf₀.₇Ga₀.₃O₁.₈₅ and Ga₂AsP(001), with two interfaces", "formula": "Ga62Hf32As20O97P20", "method": "A stack is periodic, with two abrupt interfaces on Ga₂AsP(001), and has no native oxide, interlayer, hydrogen or fixed charge. Both of the channel's faces end in Ga. The insulator has just enough extra anions to take the electrons of the faces' cut bonds. The channel is an unstrained, ordered cell of eight atoms, and not a random alloy. The insulator was melted and quenched between the faces by the learned potential PET-MAD, with every mass set to 25 u, under restraints that keep the channel whole, its back bonds free of anions, the anions apart and the film unpolarised. Then r²SCAN relaxed it for up to about eight steps at one k-point, with the channel's inner planes held, and lined up the two sides by the potentials at their atoms. The insulator's edges are medians over 6 cells of the glass alone, which PET-MAD quenched and r²SCAN relaxed. They are from PBE0 with 1/ε∞ of exact exchange, in one snapshot of PET-MAD's zero-point and 300 K vibrations. The channel's edges are HSE06's at r²SCAN's lattice, with the valence edge raised as spin–orbit coupling raises r²SCAN's. The code is our DFT code, but for the channel's lattice and spin–orbit shift and the glass's ε∞, which are VASP's.", "check_against_measurements": {"summary": "This method failed its check, against internal photoemission from one group on 12 channels and photoemission from seven groups on silicon. Between channels, a change in the insulator's conduction edge over the channel's valence edge was 0.68 eV off (root mean square), where 0.5 was allowed and predicting no change gives 0.70. A change of insulator was 0.69 eV off for electrons, against 0.64, and 0.87 for holes, against 0.92. Without silica, both were about twice as far off as predicting no change. Against internal photoemission, the conduction edges of insulators other than silica lay 0.5 eV too low on silicon, on average, and 0.5 eV too high on germanium. Barriers for holes were 0.7 eV too high on average, and Al₂O₃'s and HfO₂'s on silicon 0.9 to 2.3 eV too high. Nine of the alloy channels weren't compared, SiGe among them. The channel's gap, which the barrier for electrons subtracts, is unchecked, as are the density, the permittivity and the bonds.", "properties": {}}, "caveats": ["The potential feels no long-range field, and it sets where the ions near the interface end up, and so the interface's dipole. Melting eight pairs again in r²SCAN moved their mean barriers by up to 0.7 eV, and the standard errors leave that out.", "A stack has a gap if r²SCAN gives it over 0.3 eV at its one k-point. The others are averaged in, and the mean is unsound if they are the majority.", "By our own rule, a cell is partly crystallised if its cations' strongest Bragg peak is over half a perfect crystal's. Glassy ones have 0.15 to 0.4 of it, and some lie between.", "The hybrid's gaps of these glasses can miss those of real films by about 2 eV either way. Silica's is 9.9 eV against a measured 8.9 (Afanas'ev and Stesmans, 2000)."], "this_stack": {"electron_barrier_ev": 1.225, "hole_barrier_ev": 2.927, "r2scan_gap_at_one_k_point_ev": 1.925}, "mean_of_all_stacks": {"electron_barrier_ev": 1.272, "hole_barrier_ev": 2.881, "percent_with_a_gap": 100.0}, "partly_crystallised": false, "strongest_bragg_peak_of_the_cations": 0.202, "mean_atom_of_the_channel_faces": {"bonds_to_insulator_anions": 2.0, "bonds_to_insulator_cations": 0.062, "bonds_along_the_face": 0.0, "share_with_under_four_bonds": 0.0}, "largest_force_left_ev_angstrom": 0.063, "quench_ps": 13.8, "structure_from_learned_potential": {"lattice_angstrom": [[11.115, 0.0, 0.0], [0.0, 11.115, 0.0], [0.0, 0.0, 31.518]], "sites_fractional": [["Ga", 0.0087, 0.0004, 0.4383], ["Ga", 0.2339, 0.2281, 0.4397], ["Ga", 0.9899, 0.4713, 0.4462], ["Ga", 0.2669, 0.7631, 0.4372], ["Ga", 0.4756, 0.9702, 0.4466], ["Ga", 0.7648, 0.2752, 0.4331], ["Ga", 0.5282, 0.5207, 0.4371], ["Ga", 0.7727, 0.7849, 0.4502], ["P", 0.1286, 0.3747, 0.399], ["As", 0.3821, 0.1206, 0.399], ["P", 0.1267, 0.8721, 0.3959], ["As", 0.384, 0.6297, 0.3944], ["P", 0.631, 0.385, 0.393], ["As", 0.8761, 0.1235, 0.3946], ["P", 0.626, 0.8747, 0.4016], ["As", 0.8774, 0.6275, 0.4047], ["Ga", 0.007, 0.2519, 0.3528], ["Ga", 0.2481, 0.0017, 0.3531], ["Ga", 0.0021, 0.7452, 0.3545], ["Ga", 0.2478, 0.5013, 0.3537], ["Ga", 0.5061, 0.2504, 0.3532], ["Ga", 0.742, 0.9982, 0.3537], ["Ga", 0.5121, 0.7553, 0.3525], ["Ga", 0.7544, 0.5119, 0.3529], ["P", 0.125, 0.125, 0.3086], ["As", 0.375, 0.375, 0.3086], ["P", 0.125, 0.625, 0.3086], ["As", 0.375, 0.875, 0.3086], ["P", 0.625, 0.125, 0.3086], ["As", 0.875, 0.375, 0.3086], ["P", 0.625, 0.625, 0.3086], ["As", 0.875, 0.875, 0.3086], ["Ga", 0.0044, 0.0, 0.2645], ["Ga", 0.2456, 0.25, 0.2645], ["Ga", 0.0044, 0.5, 0.2645], ["Ga", 0.2456, 0.75, 0.2645], ["Ga", 0.5044, 0.0, 0.2645], ["Ga", 0.7456, 0.25, 0.2645], ["Ga", 0.5044, 0.5, 0.2645], ["Ga", 0.7456, 0.75, 0.2645], ["P", 0.125, 0.375, 0.2204], ["As", 0.375, 0.125, 0.2204], ["P", 0.125, 0.875, 0.2204], ["As", 0.375, 0.625, 0.2204], ["P", 0.625, 0.375, 0.2204], ["As", 0.875, 0.125, 0.2204], ["P", 0.625, 0.875, 0.2204], ["As", 0.875, 0.625, 0.2204], ["Ga", 0.0044, 0.25, 0.1763], ["Ga", 0.2456, 0.0, 0.1763], ["Ga", 0.0044, 0.75, 0.1763], ["Ga", 0.2456, 0.5, 0.1763], ["Ga", 0.5044, 0.25, 0.1763], ["Ga", 0.7456, 0.0, 0.1763], ["Ga", 0.5044, 0.75, 0.1763], ["Ga", 0.7456, 0.5, 0.1763], ["P", 0.125, 0.125, 0.1322], ["As", 0.375, 0.375, 0.1322], ["P", 0.125, 0.625, 0.1322], ["As", 0.375, 0.875, 0.1322], ["P", 0.625, 0.125, 0.1322], ["As", 0.875, 0.375, 0.1322], ["P", 0.625, 0.625, 0.1322], ["As", 0.875, 0.875, 0.1322], ["Ga", 0.0086, 0.9902, 0.0889], ["Ga", 0.2551, 0.239, 0.0906], ["Ga", 0.0038, 0.497, 0.0893], ["Ga", 0.2533, 0.7463, 0.0873], ["Ga", 0.5132, 0.9915, 0.0867], ["Ga", 0.7452, 0.2554, 0.0864], ["Ga", 0.5051, 0.5027, 0.0853], ["Ga", 0.7485, 0.7541, 0.0853], ["P", 0.1322, 0.3663, 0.0511], ["As", 0.3763, 0.1092, 0.0454], ["P", 0.1227, 0.8579, 0.0449], ["As", 0.3824, 0.6291, 0.0364], ["P", 0.6271, 0.3838, 0.038], ["As", 0.8819, 0.1236, 0.046], ["P", 0.6379, 0.8829, 0.0354], ["As", 0.8733, 0.6169, 0.0431], ["Ga", 0.0343, 0.2279, 0.0071], ["Ga", 0.2288, 0.9926, 0.0021], ["Ga", 0.0383, 0.6862, 0.0], ["Ga", 0.2527, 0.4739, 0.0042], ["Ga", 0.4994, 0.2434, 0.0036], ["Ga", 0.7461, 0.0519, 0.9928], ["Ga", 0.5309, 0.746, 0.9897], ["Ga", 0.7369, 0.5276, 0.9902], ["Hf", 0.0705, 0.2176, 0.6831], ["Hf", 0.7402, 0.9762, 0.7172], ["O", 0.1227, 0.5018, 0.8823], ["O", 0.6503, 0.7518, 0.8552], ["Hf", 0.4, 0.9486, 0.91], ["Hf", 0.6141, 0.6656, 0.5302], ["O", 0.4324, 0.4988, 0.6972], ["O", 0.7924, 0.2956, 0.7928], ["O", 0.5011, 0.2187, 0.669], ["Hf", 0.6904, 0.2461, 0.6694], ["O", 0.2756, 0.833, 0.875], ["O", 0.547, 0.4848, 0.5474], ["O", 0.674, 0.8641, 0.768], ["O", 0.6414, 0.098, 0.8046], ["O", 0.0293, 0.7761, 0.9544], ["O", 0.2704, 0.1485, 0.5848], ["Hf", 0.9547, 0.1617, 0.8965], ["Hf", 0.6887, 0.4308, 0.5851], ["O", 0.0521, 0.86, 0.7418], ["O", 0.1184, 0.8481, 0.6428], ["O", 0.7365, 0.7974, 0.5101], ["O", 0.7927, 0.0959, 0.6592], ["O", 0.7118, 0.6439, 0.6752], ["Hf", 0.9945, 0.4427, 0.9297], ["Ga", 0.4972, 0.3939, 0.8765], ["O", 0.546, 0.0084, 0.4956], ["Ga", 0.578, 0.6737, 0.903], ["Hf", 0.1165, 0.8531, 0.9095], ["O", 0.8157, 0.9427, 0.8383], ["O", 0.6264, 0.6122, 0.4706], ["O", 0.3495, 0.044, 0.8595], ["O", 0.0544, 0.2537, 0.7527], ["O", 0.0387, 0.007, 0.9043], ["Hf", 0.0466, 0.047, 0.7745], ["Hf", 0.8852, 0.2421, 0.5205], ["O", 0.4236, 0.2686, 0.7502], ["O", 0.6335, 0.6342, 0.9621], ["O", 0.6383, 0.3637, 0.7188], ["O", 0.9782, 0.1375, 0.8287], ["O", 0.6274, 0.3142, 0.9037], ["O", 0.0765, 0.3694, 0.6355], ["Hf", 0.595, 0.2506, 0.7707], ["Hf", 0.4513, 0.1942, 0.606], ["Hf", 0.4961, 0.8244, 0.7457], ["Hf", 0.7495, 0.362, 0.855], ["O", 0.7544, 0.5363, 0.8441], ["O", 0.2333, 0.292, 0.6998], ["O", 0.3501, 0.3287, 0.8883], ["O", 0.1254, 0.1074, 0.4615], ["Ga", 0.2046, 0.367, 0.8619], ["O", 0.8954, 0.9048, 0.4678], ["O", 0.1878, 0.96, 0.5447], ["Ga", 0.076, 0.6023, 0.8397], ["Hf", 0.2114, 0.9872, 0.61], ["O", 0.3192, 0.8855, 0.7519], ["O", 0.3981, 0.1041, 0.9428], ["O", 0.1138, 0.5377, 0.9752], ["Hf", 0.8416, 0.9456, 0.5312], ["O", 0.4221, 0.4319, 0.4679], ["O", 0.4943, 0.7965, 0.9336], ["O", 0.5124, 0.0332, 0.6076], ["O", 0.5648, 0.6552, 0.7609], ["Hf", 0.2855, 0.9287, 0.819], ["O", 0.0521, 0.2762, 0.5394], ["O", 0.4883, 0.5516, 0.8855], ["O", 0.8107, 0.0815, 0.9394], ["O", 0.3122, 0.9849, 0.663], ["O", 0.1625, 0.6782, 0.7986], ["Hf", 0.7769, 0.7407, 0.6276], ["Hf", 0.1554, 0.1406, 0.5266], ["O", 0.9755, 0.281, 0.956], ["O", 0.8459, 0.5093, 0.9478], ["O", 0.5681, 0.9235, 0.6975], ["O", 0.0121, 0.7351, 0.8695], ["Hf", 0.2993, 0.812, 0.5324], ["O", 0.5811, 0.0069, 0.8912], ["O", 0.4584, 0.7353, 0.5355], ["Ga", 0.6095, 0.1399, 0.517], ["O", 0.9717, 0.0698, 0.5232], ["O", 0.2254, 0.0933, 0.7896], ["O", 0.7311, 0.6127, 0.5801], ["O", 0.9104, 0.3084, 0.6941], ["O", 0.8267, 0.3654, 0.5589], ["O", 0.1893, 0.6936, 0.7098], ["O", 0.8926, 0.7307, 0.7905], ["Ga", 0.6631, 0.1431, 0.9147], ["O", 0.1607, 0.1389, 0.9815], ["O", 0.9173, 0.3556, 0.8802], ["O", 0.4919, 0.2356, 0.5429], ["Hf", 0.0486, 0.6771, 0.7523], ["Hf", 0.2467, 0.2542, 0.7653], ["Ga", 0.3205, 0.6189, 0.6836], ["Hf", 0.4781, 0.8847, 0.6385], ["O", 0.4685, 0.8781, 0.8096], ["O", 0.7518, 0.0931, 0.5449], ["O", 0.7664, 0.5293, 0.7558], ["O", 0.3465, 0.3446, 0.9785], ["O", 0.9976, 0.508, 0.7968], ["O", 0.6683, 0.1418, 0.7238], ["O", 0.4213, 0.7502, 0.6864], ["O", 0.0195, 0.5321, 0.4977], ["Hf", 0.7269, 0.6594, 0.8014], ["Hf", 0.3969, 0.3821, 0.5239], ["O", 0.2331, 0.3782, 0.8069], ["O", 0.9563, 0.6335, 0.6278], ["O", 0.3576, 0.3542, 0.6255], ["O", 0.0909, 0.9221, 0.8198], ["O", 0.6251, 0.2741, 0.6084], ["Hf", 0.6238, 0.5436, 0.7148], ["Hf", 0.9175, 0.3962, 0.7583], ["O", 0.133, 0.2509, 0.8964], ["O", 0.2353, 0.6853, 0.4884], ["O", 0.8684, 0.0421, 0.7587], ["O", 0.9829, 0.5291, 0.7139], ["O", 0.1553, 0.7056, 0.5622], ["Ga", 0.396, 0.3344, 0.6877], ["Ga", 0.9447, 0.8427, 0.8313], ["Hf", 0.2776, 0.2243, 0.9374], ["O", 0.6152, 0.1504, 0.9746], ["O", 0.3477, 0.8798, 0.4697], ["Ga", 0.8158, 0.1115, 0.8127], ["O", 0.2248, 0.5812, 0.6365], ["O", 0.2786, 0.2522, 0.4966], ["O", 0.9001, 0.3359, 0.4631], ["O", 0.7073, 0.2386, 0.4858], ["Ga", 0.2194, 0.4291, 0.6104], ["O", 0.337, 0.8526, 0.596], ["O", 0.7803, 0.1738, 0.8686], ["Ga", 0.1505, 0.5793, 0.5232], ["Hf", 0.1984, 0.8861, 0.7041], ["Hf", 0.9364, 0.4708, 0.6566], ["O", 0.1166, 0.0604, 0.7125], ["Ga", 0.9069, 0.9909, 0.6368], ["O", 0.0472, 0.085, 0.6331], ["Ga", 0.1101, 0.6985, 0.6183], ["O", 0.8378, 0.8722, 0.6736], ["O", 0.5731, 0.3529, 0.8239], ["O", 0.2559, 0.9134, 0.9514], ["Hf", 0.6299, 0.9322, 0.8347], ["O", 0.7629, 0.4224, 0.646], ["O", 0.62, 0.8057, 0.6123], ["O", 0.877, 0.8859, 0.5905], ["O", 0.2488, 0.4648, 0.5524]]}, "structure_after_r2scan": {"lattice_angstrom": [[11.115, 0.0, 0.0], [0.0, 11.115, 0.0], [0.0, 0.0, 31.518]], "sites_fractional": [["Ga", 0.9977, 0.0015, 0.4405], ["Ga", 0.2281, 0.2276, 0.4394], ["Ga", 0.9829, 0.4692, 0.4458], ["Ga", 0.2613, 0.7686, 0.4375], ["Ga", 0.4757, 0.9688, 0.447], ["Ga", 0.7558, 0.277, 0.4336], ["Ga", 0.52, 0.5203, 0.4366], ["Ga", 0.7628, 0.7787, 0.4504], ["P", 0.1239, 0.374, 0.3988], ["As", 0.3799, 0.1206, 0.4], ["P", 0.1203, 0.8752, 0.3966], ["As", 0.3769, 0.632, 0.3947], ["P", 0.625, 0.3862, 0.3924], ["As", 0.8684, 0.1243, 0.3958], ["P", 0.6214, 0.871, 0.401], ["As", 0.873, 0.6259, 0.4046], ["Ga", 0.0037, 0.2492, 0.3532], ["Ga", 0.246, 0.001, 0.3537], ["Ga", 0.0007, 0.7443, 0.3548], ["Ga", 0.2449, 0.5, 0.3537], ["Ga", 0.5036, 0.2484, 0.3532], ["Ga", 0.7393, 0.9963, 0.3539], ["Ga", 0.5088, 0.7522, 0.3522], ["Ga", 0.7522, 0.5104, 0.3527], ["P", 0.125, 0.125, 0.3086], ["As", 0.375, 0.375, 0.3086], ["P", 0.125, 0.625, 0.3086], ["As", 0.375, 0.875, 0.3086], ["P", 0.625, 0.125, 0.3086], ["As", 0.875, 0.375, 0.3086], ["P", 0.625, 0.625, 0.3086], ["As", 0.875, 0.875, 0.3086], ["Ga", 0.0044, 0.0, 0.2645], ["Ga", 0.2456, 0.25, 0.2645], ["Ga", 0.0044, 0.5, 0.2645], ["Ga", 0.2456, 0.75, 0.2645], ["Ga", 0.5044, 0.0, 0.2645], ["Ga", 0.7456, 0.25, 0.2645], ["Ga", 0.5044, 0.5, 0.2645], ["Ga", 0.7456, 0.75, 0.2645], ["P", 0.125, 0.375, 0.2204], ["As", 0.375, 0.125, 0.2204], ["P", 0.125, 0.875, 0.2204], ["As", 0.375, 0.625, 0.2204], ["P", 0.625, 0.375, 0.2204], ["As", 0.875, 0.125, 0.2204], ["P", 0.625, 0.875, 0.2204], ["As", 0.875, 0.625, 0.2204], ["Ga", 0.0044, 0.25, 0.1763], ["Ga", 0.2456, 0.0, 0.1763], ["Ga", 0.0044, 0.75, 0.1763], ["Ga", 0.2456, 0.5, 0.1763], ["Ga", 0.5044, 0.25, 0.1763], ["Ga", 0.7456, 0.0, 0.1763], ["Ga", 0.5044, 0.75, 0.1763], ["Ga", 0.7456, 0.5, 0.1763], ["P", 0.125, 0.125, 0.1322], ["As", 0.375, 0.375, 0.1322], ["P", 0.125, 0.625, 0.1322], ["As", 0.375, 0.875, 0.1322], ["P", 0.625, 0.125, 0.1322], ["As", 0.875, 0.375, 0.1322], ["P", 0.625, 0.625, 0.1322], ["As", 0.875, 0.875, 0.1322], ["Ga", 0.0059, 0.9922, 0.0887], ["Ga", 0.2514, 0.2417, 0.0905], ["Ga", 0.0007, 0.5001, 0.0895], ["Ga", 0.251, 0.7477, 0.0873], ["Ga", 0.5102, 0.9948, 0.0866], ["Ga", 0.7428, 0.2567, 0.0865], ["Ga", 0.5035, 0.5047, 0.0853], ["Ga", 0.7458, 0.7561, 0.0852], ["P", 0.1272, 0.369, 0.0511], ["As", 0.3711, 0.1118, 0.045], ["P", 0.1194, 0.8592, 0.0448], ["As", 0.3783, 0.6309, 0.0364], ["P", 0.6241, 0.3858, 0.0379], ["As", 0.8768, 0.1241, 0.0456], ["P", 0.6339, 0.8863, 0.0353], ["As", 0.8694, 0.6187, 0.0431], ["Ga", 0.0266, 0.2322, 0.0072], ["Ga", 0.2224, 0.9977, 0.0019], ["Ga", 0.0335, 0.6912, 0.0004], ["Ga", 0.2465, 0.4779, 0.0042], ["Ga", 0.491, 0.2496, 0.0036], ["Ga", 0.7367, 0.0566, 0.9926], ["Ga", 0.5233, 0.7508, 0.9901], ["Ga", 0.7296, 0.5329, 0.9902], ["Hf", 0.053, 0.2219, 0.6826], ["Hf", 0.7231, 0.9814, 0.7169], ["O", 0.1087, 0.5063, 0.8818], ["O", 0.6357, 0.7567, 0.8547], ["Hf", 0.3876, 0.9526, 0.9093], ["Hf", 0.6, 0.6654, 0.5297], ["O", 0.4162, 0.502, 0.6969], ["O", 0.7775, 0.3011, 0.7928], ["O", 0.4852, 0.2243, 0.669], ["Hf", 0.6743, 0.2521, 0.6696], ["O", 0.2622, 0.839, 0.8743], ["O", 0.5341, 0.4853, 0.5469], ["O", 0.659, 0.868, 0.7678], ["O", 0.6265, 0.1025, 0.8044], ["O", 0.0186, 0.7796, 0.9544], ["O", 0.2564, 0.1496, 0.585], ["Hf", 0.9411, 0.1666, 0.8968], ["Hf", 0.675, 0.4347, 0.5854], ["O", 0.0346, 0.8637, 0.7414], ["O", 0.1017, 0.8506, 0.6426], ["O", 0.7238, 0.7963, 0.5101], ["O", 0.7756, 0.1017, 0.659], ["O", 0.6956, 0.6527, 0.6751], ["Hf", 0.985, 0.4477, 0.9302], ["Ga", 0.4844, 0.3991, 0.8763], ["O", 0.5637, 0.0094, 0.4927], ["Ga", 0.5685, 0.6795, 0.9035], ["Hf", 0.1037, 0.8584, 0.9096], ["O", 0.8011, 0.9471, 0.838], ["O", 0.6172, 0.6141, 0.4699], ["O", 0.3408, 0.0483, 0.8583], ["O", 0.0385, 0.2599, 0.7519], ["O", 0.0256, 0.0121, 0.9044], ["Hf", 0.0299, 0.0507, 0.7746], ["Hf", 0.8712, 0.2468, 0.5212], ["O", 0.4071, 0.2717, 0.7503], ["O", 0.6252, 0.6399, 0.9626], ["O", 0.6224, 0.3682, 0.7195], ["O", 0.9635, 0.1424, 0.8284], ["O", 0.6139, 0.3184, 0.9037], ["O", 0.0604, 0.3744, 0.6356], ["Hf", 0.5788, 0.2555, 0.7706], ["Hf", 0.4354, 0.1981, 0.6059], ["Hf", 0.4804, 0.8275, 0.7455], ["Hf", 0.7368, 0.3669, 0.8552], ["O", 0.7396, 0.5406, 0.8432], ["O", 0.2165, 0.295, 0.6993], ["O", 0.3369, 0.3358, 0.8885], ["O", 0.1208, 0.1069, 0.4606], ["Ga", 0.1911, 0.3713, 0.862], ["O", 0.883, 0.8999, 0.4673], ["O", 0.1727, 0.9623, 0.5444], ["Ga", 0.0601, 0.6064, 0.8393], ["Hf", 0.1946, 0.9895, 0.6096], ["O", 0.3026, 0.8879, 0.7514], ["O", 0.3842, 0.108, 0.942], ["O", 0.1068, 0.5412, 0.9753], ["Hf", 0.8214, 0.9507, 0.5288], ["O", 0.4118, 0.4344, 0.4681], ["O", 0.4833, 0.8019, 0.9342], ["O", 0.4983, 0.0383, 0.6093], ["O", 0.5501, 0.6589, 0.7601], ["Hf", 0.2717, 0.9339, 0.8183], ["O", 0.0378, 0.2734, 0.542], ["O", 0.4803, 0.5565, 0.8862], ["O", 0.8002, 0.0894, 0.9392], ["O", 0.2943, 0.9881, 0.663], ["O", 0.1463, 0.6819, 0.798], ["Hf", 0.7598, 0.7463, 0.6268], ["Hf", 0.1413, 0.1418, 0.5256], ["O", 0.9653, 0.287, 0.9568], ["O", 0.838, 0.5176, 0.9475], ["O", 0.551, 0.9285, 0.6978], ["O", 0.9992, 0.7399, 0.8695], ["Hf", 0.2865, 0.8146, 0.5326], ["O", 0.5694, 0.0108, 0.891], ["O", 0.4447, 0.7354, 0.5359], ["Ga", 0.5994, 0.1492, 0.5169], ["O", 0.9557, 0.071, 0.5178], ["O", 0.2096, 0.0972, 0.789], ["O", 0.7145, 0.6171, 0.5804], ["O", 0.8918, 0.3125, 0.6933], ["O", 0.8154, 0.3715, 0.5604], ["O", 0.1728, 0.6972, 0.7096], ["O", 0.8777, 0.7343, 0.791], ["Ga", 0.6505, 0.1478, 0.9146], ["O", 0.1527, 0.1437, 0.9818], ["O", 0.9027, 0.3602, 0.8811], ["O", 0.475, 0.235, 0.5423], ["Hf", 0.0323, 0.6812, 0.752], ["Hf", 0.2296, 0.2582, 0.7649], ["Ga", 0.3039, 0.6221, 0.6835], ["Hf", 0.4618, 0.8887, 0.6389], ["O", 0.4543, 0.8823, 0.8088], ["O", 0.7428, 0.1055, 0.5452], ["O", 0.7512, 0.5349, 0.7548], ["O", 0.341, 0.3478, 0.9789], ["O", 0.9816, 0.511, 0.7966], ["O", 0.6515, 0.1464, 0.7236], ["O", 0.4061, 0.7523, 0.6865], ["O", 0.0079, 0.5316, 0.4973], ["Hf", 0.7111, 0.6636, 0.8006], ["Hf", 0.3832, 0.385, 0.5235], ["O", 0.2175, 0.3811, 0.8068], ["O", 0.9397, 0.6373, 0.6275], ["O", 0.3407, 0.3575, 0.6253], ["O", 0.0755, 0.9262, 0.8194], ["O", 0.6099, 0.2783, 0.6081], ["Hf", 0.6089, 0.5482, 0.7139], ["Hf", 0.902, 0.4006, 0.7578], ["O", 0.1202, 0.256, 0.8969], ["O", 0.2223, 0.6905, 0.4881], ["O", 0.8516, 0.0471, 0.7584], ["O", 0.9664, 0.5331, 0.7132], ["O", 0.1411, 0.7087, 0.5623], ["Ga", 0.3788, 0.338, 0.6877], ["Ga", 0.9299, 0.8467, 0.8316], ["Hf", 0.2666, 0.2303, 0.9378], ["O", 0.6041, 0.153, 0.9746], ["O", 0.3441, 0.884, 0.4709], ["Ga", 0.8008, 0.1163, 0.8126], ["O", 0.2084, 0.5845, 0.6363], ["O", 0.2648, 0.2552, 0.4969], ["O", 0.8929, 0.3347, 0.4631], ["O", 0.6917, 0.2548, 0.4866], ["Ga", 0.2031, 0.4327, 0.6096], ["O", 0.3225, 0.8567, 0.596], ["O", 0.7659, 0.178, 0.8683], ["Ga", 0.1374, 0.5841, 0.5226], ["Hf", 0.181, 0.8903, 0.7038], ["Hf", 0.9191, 0.4748, 0.6562], ["O", 0.0997, 0.0648, 0.7124], ["Ga", 0.887, 0.9971, 0.6352], ["O", 0.0293, 0.0884, 0.6327], ["Ga", 0.0937, 0.7014, 0.618], ["O", 0.8192, 0.879, 0.6724], ["O", 0.5583, 0.3572, 0.8239], ["O", 0.2437, 0.9184, 0.9508], ["Hf", 0.6157, 0.9368, 0.8342], ["O", 0.7423, 0.431, 0.6471], ["O", 0.6026, 0.8107, 0.6123], ["O", 0.8581, 0.8934, 0.5885], ["O", 0.2355, 0.4689, 0.5519]]}, "definitions": "The barrier for holes is the channel's valence edge less the insulator's, and that for electrons is the insulator's conduction edge less the channel's. By our own rule, the glass's valence edge passes over one filled level for every 20 anions, which in oxides usually puts it 0.2 to 0.7 eV under the highest, and with nitrogen can put it further. Its conduction edge passes over up to as many empty levels that are spread over fewer than ten atoms.", "run_times": ["r²SCAN and HSE06 on the channel's crystal in our DFT code (8 atoms): 49 s on 16 vCPUs (AMD EPYC).", "melt, quench and vibrations of the glass with PET-MAD, 6 runs (114 atoms): 1,248 to 3,515 s each on 4 vCPUs (AMD EPYC, Intel Xeon).", "r²SCAN relaxation of the glass in our DFT code, 6 runs (114 atoms): 141 to 385 s each on 16 vCPUs (AMD EPYC).", "levels of the glass in our DFT code, once with HSE06 and twice with dielectric-dependent PBE0, 6 runs (114 atoms): 635 to 1,113 s each on 16 vCPUs (AMD EPYC, Intel Xeon).", "melt and quench of the insulator on the channel with PET-MAD, 10 runs (231 atoms): 553 to 1,708 s each on 16 vCPUs (AMD EPYC, Intel Xeon).", "r²SCAN relaxation of the stack in our DFT code, 10 runs (231 atoms): 288 to 601 s each on 16 vCPUs (AMD EPYC, Intel Xeon)."]}